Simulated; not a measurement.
{"material": "amorphous W₆₉Y₃₁", "family": "amorphous metals", "design": {"base": "W", "second": "Y", "second_percent": 31, "third": null, "third_percent": 0, "fourth": null, "fourth_percent": 0}, "nominal_atomic_percent": {"W": 69.0, "Y": 31.0}, "method": "One cell of this glass, which learned potentials quenched from the melt and DFT then relaxed. One cell's values scatter about the glass's. So fast a quench leaves more disorder than a real glass has, and the composition may really crystallise or unmix. VASP then calculated the cells in r²SCAN at one k-point, without spin. A cell counts as relaxed if no force is over 0.15 eV/Å. For the moduli, our DFT code relaxed the atoms of this cell further, to a tolerance of 0.01 eV/Å, in r²SCAN at one k-point, at VASP's volume and with spin treated as in VASP. No atom moved by more than 0.06 Å. Our DFT code then relaxed the atoms again under each of six strains, at ±1%. A cell gives no moduli if an atom then moves by over 0.15 Å. One k-point is coarse for a metal, so a finer mesh could move the moduli either way. The moduli are Voigt's averages, an upper bound. Neighbours are counted within the mean of their solid-angle shells, and their means are over the atoms. The mean bond length is over all those pairs. The check against measurements used each kind of bond's median instead, and not this mean. The formation energy is from the elements' crystals and molecules, whose runs had their own cutoff and k-meshes, with no correction.", "check_against_measurements": {"summary": "Against measurements on amorphous metals, this method's mean error, and its root-mean-square error in a change, were: density 3% high and 9% (31 cases); Young's modulus 9% low and 17% (58 cases, and 2 with no value). Over amorphous materials of all sorts, they were 1% high and 2% for 50 bond lengths, and 1% high and 13% for 53 coordination numbers. No formation energy or thermal conductivity was compared. Magnetisations were compared almost only for alloys rich in Fe, Co and Ni. The spins start parallel, so a dilute alloy can keep a moment here and really be no ferromagnet, as Co₄₅Y₅₅ did, with 0.12 T. Moduli for which DFT relaxed the atoms under strain, as here, weren't compared with measurements. In those that were, a learned potential proposed how the atoms shift, which relaxes them less fully, and so gives stiffer values. So this record's method is probably further below measured moduli, on average, than that comparison shows.", "properties": {"density": {"bar": "missed, with an error in a change of 9%, against a bar of 5.5% and 80% for predicting no change", "least_change_taken_as_resolved": "10%"}, "Young's modulus": {"bar": "unchecked", "least_change_taken_as_resolved": "22%"}}}, "atoms_in_the_cell": {"W": 67, "Y": 30}, "density_g_per_cm3": 12.288, "youngs_modulus_gpa": 81.984, "mean_coordination": 12.412, "mean_bond_length_angstrom": 3.112, "formation_energy_ev_per_atom": 0.461, "bulk_modulus_gpa": 114.986, "shear_modulus_gpa": 29.679, "failures": [], "structure_from_the_learned_potential": {"cubic_cell_side_angstrom": 12.683, "positions_angstrom": {"W": [[4.127, 2.372, 6.519], [1.874, 9.962, 11.225], [1.516, 11.905, 4.726], [10.889, 9.31, 2.715], [10.65, 12.217, 1.972], [11.471, 3.157, 8.347], [9.568, 11.165, 6.632], [10.137, 2.412, 0.45], [4.26, 3.239, 11.117], [12.543, 3.495, 4.955], [9.765, 4.079, 10.638], [0.84, 10.567, 8.892], [1.521, 3.906, 9.712], [6.114, 5.14, 2.902], [1.437, 2.954, 7.195], [8.883, 10.198, 0.922], [3.215, 0.052, 2.633], [8.644, 10.854, 3.603], [2.678, 12.061, 9.857], [8.58, 2.798, 8.627], [0.607, 11.03, 2.367], [8.075, 0.034, 1.504], [3.175, 1.936, 9.038], [4.358, 5.843, 11.27], [1.906, 12.143, 0.343], [12.377, 11.401, 6.807], [3.286, 4.593, 2.876], [12.325, 0.896, 0.431], [4.778, 12.523, 7.868], [11.786, 10.349, 0.333], [4.704, 2.241, 3.505], [6.822, 3.981, 7.13], [2.123, 0.321, 7.054], [12.562, 11.952, 10.99], [6.257, 0.027, 3.505], [11.417, 11.634, 4.387], [10.218, 0.824, 7.419], [4.284, 10.849, 12.19], [2.227, 2.188, 4.563], [9.757, 12.351, 11.977], [12.295, 1.218, 5.829], [3.571, 8.254, 11.826], [12.33, 3.03, 11.324], [2.578, 2.246, 1.381], [4.173, 12.614, 5.243], [5.858, 2.287, 8.832], [9.309, 0.425, 4.632], [11.123, 5.391, 12.407], [9.774, 9.851, 11.067], [10.744, 1.94, 3.046], [9.611, 6.955, 10.661], [0.08, 5.231, 7.471], [0.303, 0.975, 8.914], [5.045, 0.283, 10.491], [4.847, 4.083, 0.854], [9.946, 9.147, 5.217], [12.099, 5.515, 9.9], [10.77, 11.375, 9.105], [1.955, 1.63, 11.445], [1.763, 6.772, 2.759], [0.535, 1.015, 2.915], [6.987, 11.473, 11.948], [1.629, 8.742, 1.062], [9.931, 7.79, 0.388], [12.182, 7.196, 1.577], [10.464, 1.396, 10.214], [5.214, 4.211, 5.06]], "Y": [[4.894, 9.79, 9.514], [5.174, 0.957, 0.671], [8.33, 8.975, 8.508], [7.86, 12.328, 9.15], [9.672, 5.704, 7.933], [7.749, 5.215, 0.198], [3.341, 9.938, 3.331], [6.957, 8.368, 11.851], [11.577, 8.448, 7.888], [0.176, 3.931, 2.001], [2.973, 10.111, 6.81], [6.001, 10.372, 1.916], [6.487, 10.401, 5.822], [9.882, 5.041, 2.475], [1.821, 5.415, 12.481], [6.96, 1.21, 6.126], [12.36, 8.161, 11.181], [8.024, 7.901, 2.865], [7.636, 2.678, 2.783], [2.068, 5.447, 5.483], [6.884, 5.351, 9.761], [4.057, 4.878, 8.181], [4.479, 7.182, 4.681], [9.629, 3.357, 5.698], [7.53, 2.042, 11.526], [4.524, 7.075, 1.437], [2.071, 7.341, 9.121], [11.387, 6.48, 4.759], [7.526, 6.434, 5.624], [0.583, 8.897, 4.773]]}}, "structure_relaxed_by_dft": {"cubic_cell_side_angstrom": 12.651, "positions_angstrom": {"W": [[4.177, 2.29, 6.574], [1.805, 9.98, 11.373], [1.505, 11.911, 4.68], [10.811, 9.278, 2.657], [10.589, 12.202, 2.05], [11.473, 3.176, 8.419], [9.584, 11.107, 6.543], [10.107, 2.344, 0.465], [4.269, 3.291, 11.122], [12.607, 3.493, 4.924], [9.737, 4.076, 10.594], [0.898, 10.566, 8.927], [1.516, 3.95, 9.656], [6.131, 5.041, 2.95], [1.413, 2.97, 7.168], [8.862, 10.181, 0.9], [3.183, 0.048, 2.688], [8.613, 10.841, 3.576], [2.736, 12.046, 9.866], [8.61, 2.851, 8.568], [0.569, 11.001, 2.321], [8.041, 0.005, 1.443], [3.173, 1.993, 9.084], [4.399, 5.912, 11.169], [1.914, 12.136, 0.375], [12.447, 11.461, 6.838], [3.222, 4.53, 2.92], [12.27, 0.903, 0.473], [4.803, 12.477, 7.879], [11.708, 10.355, 0.308], [4.724, 2.154, 3.501], [6.811, 3.952, 7.067], [2.173, 0.353, 7.051], [12.529, 11.946, 10.964], [6.287, 12.606, 3.5], [11.411, 11.463, 4.427], [10.212, 0.868, 7.475], [4.316, 10.781, 12.043], [2.267, 2.276, 4.555], [9.756, 12.386, 11.99], [12.245, 1.241, 5.845], [3.568, 8.231, 11.794], [12.343, 3.067, 11.37], [2.521, 2.213, 1.417], [4.202, 12.519, 5.266], [5.851, 2.347, 8.822], [9.454, 0.404, 4.72], [11.069, 5.384, 12.388], [9.683, 9.907, 11.042], [10.72, 1.982, 3.076], [9.555, 6.902, 10.651], [0.058, 5.275, 7.399], [0.321, 0.965, 8.888], [5.09, 0.298, 10.437], [4.778, 3.876, 1.023], [9.754, 9.054, 5.151], [12.062, 5.492, 9.869], [10.8, 11.347, 9.04], [1.923, 1.632, 11.403], [1.784, 6.805, 2.799], [0.504, 1.035, 2.969], [6.938, 11.429, 11.816], [1.551, 8.627, 1.052], [9.836, 7.754, 0.383], [12.106, 7.138, 1.632], [10.51, 1.435, 10.254], [5.08, 4.173, 5.081]], "Y": [[4.893, 9.673, 9.385], [5.104, 0.807, 0.679], [8.438, 8.992, 8.441], [7.914, 12.326, 9.108], [9.707, 5.733, 7.889], [7.558, 5.264, 0.155], [3.317, 9.865, 3.276], [6.885, 8.356, 11.748], [11.664, 8.424, 7.766], [0.122, 3.951, 1.964], [2.927, 10.023, 6.727], [5.963, 10.268, 1.836], [6.462, 10.3, 5.764], [9.736, 5.012, 2.414], [1.804, 5.417, 12.417], [7.004, 1.147, 6.102], [12.265, 8.133, 11.124], [7.933, 7.812, 2.869], [7.617, 2.595, 2.767], [2.042, 5.609, 5.474], [6.944, 5.421, 9.652], [4.102, 4.984, 8.119], [4.511, 7.161, 4.62], [9.645, 3.393, 5.675], [7.486, 2.063, 11.486], [4.522, 6.934, 1.43], [2.084, 7.378, 9.13], [11.325, 6.433, 4.711], [7.467, 6.484, 5.737], [0.515, 8.893, 4.652]]}}, "run_times": ["melt and quench on the learned potential PET-MAD-S 1.6, 6 runs (97 to 103 atoms): 4,316 to 4,996 s each on 4 vCPUs (Intel Xeon).", "tight r²SCAN relaxation in our DFT code, 6 runs (97 to 103 atoms): 38 to 384 s each on 16 vCPUs (AMD EPYC, Intel Xeon).", "r²SCAN relaxations in our DFT code at a strain of each sign, 19 runs (97 to 103 atoms): 60 to 151 s each on 16 vCPUs (AMD EPYC)."]}